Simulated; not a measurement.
{"property": "capture of carriers at a defect's level", "host": "monoclinic HfO₂", "formula": "HfO2", "space_group": "P2_1/c", "defect": "Mg on a site of Hf next to N on a site of O", "symbol": "Mg_Hf–N_O", "level": "(-1/-2)", "lies_on": "site 2 of O's 2 kinds (3 Hf at a mean 2.08 Å in the crystal)", "method": "Every value is calculated by DFT, and not measured, in our plane-wave PAW DFT code. Each is under its method's name: the screened hybrid HSE06; DD-r²SCAN, which is r²SCAN with a share of 1/ε∞ = 0.22 of unscreened exact exchange; the middle-range hybrid HISS; or plain r²SCAN, whose gap is too narrow. The cell has 144 sites, on r²SCAN's lattice, with one mean-value k-point and smooth cutoffs centred on 510 eV (HSE06 and HISS) and 540 eV (DD-r²SCAN and r²SCAN). Each charge's start came from a search of many sites, shapes and spins in r²SCAN and HSE06, on an earlier build. HSE06 relaxed those starts. To find two states that a downhill path joins, one charge's structure is then given the other charge and relaxed. Each method relaxed both states at those spins, and followed each along the line through the minima, with closed shells kept unpolarised. Lower electronic states were searched for at both minima's structures, and not at the other points. The points take a looser SCF tolerance than the default, which moved a test's energy by under 0.2 meV. Where the carrier leaves its orbital on the defect, the difference of the two curves is extended as a straight line. Levels have Kumagai and Oba's correction (Phys. Rev. B 89, 195205), and count from that method's own band edges. The ions beyond the cell are added, as a second vibration that a point charge displaces, to the relaxation energies, Huang–Rhys factors, light, barriers and cross-sections. Cross-sections follow Alkauskas, Yan and Van de Walle (Phys. Rev. B 90, 075202), on each method's anharmonic curves. All take HSE06's electron–phonon coupling with the bands within 26 meV of the edge, uncorrected for the cell's charge, and a point charge's Sommerfeld factor at HSE06's harmonic mean mass. That analysis is by our own code. There is no spin–orbit coupling, dispersion term, vibrational entropy or narrowing of the gap by vibrations.", "lab_check": {"result": "This kind missed most of the marks that were set before it was compared with measurements. Only its levels passed. The figures are HSE06's, mostly for Si, Ge and GaN, and no gate oxide or silicon nitride was checked.", "levels": "Passed in HSE06 and DD-r²SCAN, and missed in the other two. 55 of 57 were found, and missed by 0.13 eV on average (10% of the gap), and by up to 0.67. DD-r²SCAN's missed by 0.13, HISS's by 0.18 and r²SCAN's by 0.28. Differences within a host missed by 0.14 eV, which is 90% of their mean size, though those over 0.2 eV had the right sign in 93% of pairs. The only three in oxides (Ga₂O₃ and ZnO) were all about 0.4 eV too shallow (34 to 71% of their depth). HSE06's gaps of GaN and AlN are 8% too narrow, and the other hybrids' 5 to 16% too wide. Oxides' gaps may be further off.", "relaxation_energies": "Missed. 20 were too large by 0.17 eV on average (53% of the measured mean), as an offset and not a factor, and the other hybrids' were larger still. In GaN about 0.07 eV of that comes from how the measured ones are defined. Changes within a host were good to 28%, and those over 0.1 eV had the right sign in 96% of pairs. Ten phonon energies were 37% too low, largely as they leave out the ions beyond the cell.", "light": "Missed. All 16 energies were too low, by 0.45 eV on average (17%; DD-r²SCAN's missed by 12% and HISS's by 11%) and by up to 1.3 in ZnO, though changes over 0.2 eV within a host all had the right sign. Ten widths in GaN were within 11% on average, but their order was unreliable.", "cross_sections": "Missed badly. 30 of 44 got a value. The 16 that release under three times their relaxation energy were off by a median factor of 10, and by up to 10⁵. The other 14 were off by a median factor of about 6,000, and by up to 10¹⁰ or more, nearly all too low, as were all 7 at attractive centres.", "barriers": "Missed. The cross-sections' own had a value for only 11, which missed by 0.02 eV on average, or as much as their size. Of the 16 classical barriers on the curves, 8 were under 0.1 eV, and the rest were 0.12 to 2.3 eV. So a high barrier or a small cross-section here doesn't show that the real capture is slow."}, "known_error": "A random sample, of 69 levels of 25 defects, was repeated in HSE06 in a cell about twice as large, at one k-point. In gaps over 2 eV the levels moved by 0.3% of the gap on average, the relaxation energies by 1.5% of their mean and the barriers by 5% of theirs. In narrower gaps those were 1.3%, 7% and 27%, the last mostly in a few cases. Cross-sections typically moved under twofold, but at worst by over 10⁵ (in Ge). By the later, fuller set of those repeats, about one in nine distances between the minima, and one in seven Huang–Rhys factors, moved by 10% or more. Searching 26 crossings in all coordinates changed their barriers by about 20% of their mean, and lowered 5 by over 0.1 eV. In a small cell, VASP's HSE06 repeated 172 sums of the two relaxation energies to 0.3% of their mean in the wider gaps, and to 0.5% in the narrower. In one more it ended in another electronic state, and was 55% higher. A barrier that rests on an extended curve is rough. Searching 61 defects again, with three times the random moves, found a lower state at 7 of their 183 stable charges (4%).", "definitions": "Q is the mass-weighted distance along the straight line from the higher charge's minimum (x = 0) to the lower's (x = 1). A charge's relaxation energy is its energy at the other's structure above its own minimum. Its phonon energy is from the cell's curvature along Q about that minimum, and its Huang–Rhys factor counts the phonons in its relaxation. A barrier on the curves is the least classical energy at which the two states meet, with the carrier at its band's edge. Tunnelling or a crossing off the line can make a real activation energy far lower, and a repulsive centre's field adds to it. Marcus's is (released − λ)²/4λ, for the mean relaxation energy λ, where the two are within twofold. A capture is inverted if it releases more than the final charge's relaxation energy. Light's energies are vertical ones, between the level and that band's edge. They're given where they lie in the gap and both charges keep the carrier on the defect, and don't show that it glows. A width is at half height, for a Gaussian. It takes one vibration along the line for all those in the cell, and so is narrower than they would give wherever soft and stiff ones both take part. A cross-section is for direct capture by many phonons alone, into one final structure, and is the coefficient over √(3kT/m), with the density-of-states mass. It leaves out capture through excited or hydrogen-like states, other vibrations, Auger capture and light, so a real one can be far larger. The carrier is taken to be in its band, though many oxides trap holes by themselves. A host's atom between the sites, with an empty site beside it, has sometimes just swung aside by about 1 Å, with its bonds whole. A small v is a vacancy.", "notes_with_values_in_HSE06_unless_they_name_another_method": ["In this host HSE06 traps a hole with no defect, about 0.11 eV from its band's edge. So a defect binds one only by as much as its level is deeper than that.", "Some of these results are doubtful; see the notes after them."], "band_gap_eV": {"HSE06": 5.72, "DD-r²SCAN": 6.58, "HISS": 6.58, "r²SCAN": 4.59}, "level_above_valence_band_eV": {"HSE06": 2.89, "DD-r²SCAN": 3.08, "HISS": 3.33, "r²SCAN": 1.91}, "distance_between_the_minima_u½Å": {"HSE06": 6.36, "DD-r²SCAN": 6.37, "HISS": 7.3, "r²SCAN": 6.24}, "longest_move_of_an_atom_Å": {"HSE06": 1.04, "DD-r²SCAN": 1.05, "HISS": 1.22, "r²SCAN": 1.02}, "part_of_each_relaxation_energy_from_ions_beyond_the_cell_eV": 0.28, "states": [{"charge": -1, "net_spin_μB": 0, "structure_in_HSE06": "One Mg lies on a 7-fold site of Hf, with 6 O at 2.02 to 2.35 Å. One N lies between the sites, with 1 O at 1.50 Å and 3 Hf at 2.12 to 2.42 Å. A 3-fold site of O is empty, 2.32 Å from the Mg and 1.29 Å from the N. Those two atoms are 3.41 Å apart.", "relaxation_energy_eV": {"HSE06": 2.5, "DD-r²SCAN": 2.59, "HISS": 2.75, "r²SCAN": 2.1}, "phonon_energy_meV": {"HSE06": 51, "DD-r²SCAN": 50, "HISS": 53, "r²SCAN": 48}, "Huang_Rhys_factor": {"HSE06": 47.0, "DD-r²SCAN": 49.0, "HISS": 50.0, "r²SCAN": 42.0}}, {"charge": -2, "net_spin_μB": 1, "structure_in_HSE06": "One Mg lies on a 7-fold site of Hf, with 6 O at 2.02 to 2.40 Å and 1 N at 2.40 Å. One N lies on a 3-fold site of O, with 2 Hf at 2.02 to 2.05 Å, 1 Mg at 2.40 Å and 1 O at 2.60 Å. Those two atoms are 2.40 Å apart.", "relaxation_is_a_rough_one_from_an_extended_curve_in": "HSE06, DD-r²SCAN, HISS and r²SCAN", "relaxation_energy_eV": {"HSE06": 3.83, "DD-r²SCAN": 4.16, "HISS": 4.34, "r²SCAN": 3.64}, "phonon_energy_meV": {"HSE06": 25, "DD-r²SCAN": 26, "HISS": 31, "r²SCAN": 26}, "Huang_Rhys_factor": {"HSE06": 140.0, "DD-r²SCAN": 150.0, "HISS": 130.0, "r²SCAN": 130.0}}], "electron_capture": {"reaction": "Mg_Hf–N_O(-1) + e⁻ → Mg_Hf–N_O(-2)", "centre": "repulsive", "energy_released_eV": {"HSE06": 2.83, "DD-r²SCAN": 3.5, "HISS": 3.25, "r²SCAN": 2.67}, "barrier_rests_on_an_extended_curve_in": "DD-r²SCAN", "barrier_on_the_curves_eV": {"DD-r²SCAN": 0.05}, "Marcus's_barrier_eV": {"HSE06": 0.01, "DD-r²SCAN": 0.0, "HISS": 0.01, "r²SCAN": 0.0}, "absorbed_light_that_frees_the_carrier_eV": {"HSE06": 5.33, "DD-r²SCAN": 6.09, "HISS": 6.0}, "no_cross_section": "No usable electron–phonon coupling was obtained."}, "hole_capture": {"reaction": "Mg_Hf–N_O(-2) + h⁺ → Mg_Hf–N_O(-1)", "centre": "attractive", "energy_released_eV": {"HSE06": 2.89, "DD-r²SCAN": 3.08, "HISS": 3.33, "r²SCAN": 1.91}, "barrier_on_the_curves_eV": {"DD-r²SCAN": "not found, as the level stops moving", "HISS": "not found, as the level stops moving", "r²SCAN": 0.02}, "Marcus's_barrier_eV": {"HSE06": 0.01, "DD-r²SCAN": 0.01, "HISS": 0.0, "r²SCAN": 0.08}, "emitted_light_eV": {"HSE06": 0.39, "DD-r²SCAN": 0.49, "HISS": 0.58}, "no_cross_section": "No usable electron–phonon coupling was obtained."}, "agreement_between_methods": {"the_level_lies": {"in the gap's upper half": "HSE06 and HISS", "in the gap's lower half": "DD-r²SCAN and r²SCAN"}, "the_lower_barrier_on_the_curves_is": {"neither, within 0.05 eV or both too high": "HSE06", "the hole's": "r²SCAN"}, "the_electron's_capture_is": {"not inverted": "HSE06, DD-r²SCAN, HISS and r²SCAN"}, "the_hole's_capture_is": {"inverted": "HSE06, DD-r²SCAN and HISS", "not inverted": "r²SCAN"}, "range_of_λ_among_the_hybrids_as_percent_of_its_mean": 11}, "atoms_in_HSE06": {"orbital_that_takes_the_carrier": "By Löwdin's projections at x = 0.44 and one k-point, which can make like atoms differ, it has 57% on N1 (mostly p), 22% on O1 (mostly p) and 6% on Hf1 (mostly d), and 1% on the half of the atoms that is furthest from the defect.", "bonds_and_near_distances_that_change_most_Å_from_-1_to_-2": ["O1–N1 1.500 → 2.678", "Hf3–N1 2.421 → 3.490", "Mg1–N1 3.415 → 2.402", "Hf1–N1 2.265 → 2.050", "O6–Mg1 2.249 → 2.398", "O10–Hf2 2.137 → 2.257"], "columns": "atom | place at x = 0, in Å from the defect's middle | move to x = 1, in Å | moments at x = 0 and 1, in μB | Bader charges likewise", "nearest_atoms": ["Mg1 | -0.43 -0.42 -1.80 | 0.07 0.00 0.12 | 0.00 0.03 | 1.76 1.77", "N1 | 0.10 0.12 1.53 | 0.21 0.16 -1.01 | 0.00 0.72 | -0.97 -1.28", "O1 | 0.08 1.04 2.71 | -0.24 0.22 0.25 | 0.00 0.03 | -1.00 -1.35", "Hf1 | 1.99 -0.79 0.66 | 0.06 -0.03 -0.14 | 0.00 0.04 | 2.73 2.70", "O2 | 1.27 -1.33 -1.19 | 0.08 -0.11 -0.13 | 0.00 0.02 | -1.41 -1.39", "O3 | -1.10 -1.84 -3.10 | 0.02 0.01 0.01 | 0.00 0.00 | -1.45 -1.44", "O4 | 0.73 1.20 -2.31 | 0.02 -0.03 -0.06 | 0.00 0.00 | -1.41 -1.40", "Hf2 | -0.93 1.88 0.96 | 0.03 -0.05 0.01 | 0.00 0.03 | 2.68 2.68", "O5 | -1.83 0.76 -0.61 | -0.15 0.02 -0.01 | 0.00 0.05 | -1.46 -1.42", "O6 | -1.61 0.73 -3.33 | -0.02 0.02 -0.01 | 0.00 0.00 | -1.43 -1.42", "O7 | -1.53 -1.97 -0.42 | 0.01 0.02 0.00 | 0.00 0.01 | -1.41 -1.42", "Hf3 | -1.24 -0.42 3.47 | -0.02 0.09 0.10 | 0.00 0.00 | 2.75 2.76", "O8 | -2.46 0.74 1.99 | 0.02 -0.03 0.00 | 0.00 0.00 | -1.41 -1.41", "O9 | 0.93 -2.43 1.23 | 0.00 0.04 0.02 | 0.00 0.00 | -1.35 -1.36", "Hf4 | 1.74 2.29 3.14 | -0.14 -0.04 0.01 | 0.00 0.00 | 2.75 2.76", "O10 | -1.92 3.34 2.18 | -0.05 0.06 0.02 | 0.00 0.00 | -1.41 -1.41"]}, "curves_in_HSE06": {"columns": "x | Q in u½Å | the cell's energy in eV above its own minimum, of Mg_Hf–N_O(-1) | of Mg_Hf–N_O(-2). Brackets mark a point that the curve leaves out, as one charge's electrons are changing their state there or before it, and a dash one that wasn't obtained.", "points": ["-0.36 | -2.28 | 2.635 | (5.805)", "-0.28 | -1.78 | 1.438 | (4.619)", "-0.20 | -1.26 | 0.635 | (3.818)", "-0.12 | -0.79 | 0.226 | (3.410)", "0.00 | 0.00 | 0.000 | (3.183)", "0.11 | 0.71 | 0.122 | 2.805", "0.22 | 1.41 | 0.407 | 2.106", "0.33 | 2.12 | 0.763 | 1.468", "0.44 | 2.83 | 1.129 | 0.972", "0.56 | 3.54 | 1.467 | 0.603", "0.67 | 4.24 | 1.758 | 0.335", "0.78 | 4.95 | 1.968 | 0.150", "0.89 | 5.66 | 2.102 | 0.038", "1.00 | 6.36 | 2.215 | 0.000", "1.21 | 7.73 | 2.511 | 0.146", "1.43 | 9.12 | 3.071 | 0.650", "1.61 | 10.23 | (3.799) | 1.477", "1.76 | 11.20 | – | 2.647"]}, "host_crystal": {"primitive_cell_Å": ["5.1136 0.0000 -0.0068", "0.0000 5.1816 0.0000", "-0.8647 0.0000 5.2237"], "supercell_matrix": [[-1, 2, -1], [1, 2, 1], [2, -1, -1]], "nearest_image_Å": 12.4, "means_over_directions_in_r²SCAN": {"optical_permittivity": 4.55, "static_permittivity": 17.6, "mean_longitudinal_optical_phonon_meV": 83}, "masses_of_one_band_and_valley_in_HSE06": {"electron": {"density_of_states": 1.6, "harmonic_mean": 1.3}, "hole": {"density_of_states": 3.1, "harmonic_mean": 2.7}}}, "notes_on_the_results": {"notes_with_values_in_HSE06_unless_they_name_another_method": ["In Mg_Hf–N_O(-1), N has left its site.", "Mg_Hf–N_O(-1) is never the lowest charge (a negative U), by at least 0.10 eV: 0 and -3 are equal at 2.59 eV from the valence band's edge, though their lowest states and its own aren't all on one kind of site.", "At the other charge's structure Mg_Hf–N_O(-1) has a lower electronic state than the one whose values are given: by 1.03 eV in HSE06 (net spin 2 μB), 1.37 eV in DD-r²SCAN (net spin 2 μB), 1.23 eV in HISS (net spin 2 μB) and 0.94 eV in r²SCAN (net spin 2 μB).", "This Mg_Hf–N_O(-2) lies 0.38 eV above the lowest that was found at that charge, which lies on site 1 of O's 2 kinds (4 Hf at a mean 2.20 Å in the crystal). The level between the two charges' lowest states, which needs a change of site, is at 2.51 eV from the valence band's edge.", "Mg_Hf–N_O(-2) is never the lowest charge (a negative U), by at least 0.02 eV: 0 and -3 are equal at 2.59 eV from the valence band's edge, though their lowest states and its own aren't all on one kind of site.", "In HSE06, DD-r²SCAN, HISS and r²SCAN an atom moves by over 0.6 Å, so one straight vibration describes the change only roughly.", "In DD-r²SCAN and HISS the level stops moving along the line before it reaches the valence band. An excited state, which an extended curve may follow, or other motions could still take it there, so this doesn't show that holes are captured slowly."]}, "run_times": ["HSE06 relaxation and search for lower electronic states in our DFT code, 4 runs (144 atoms): 33 to 87 s each on one H100.", "HSE06 in our DFT code: both charges' relaxations, the points of both curves, and the searches for lower electronic states (144 atoms): 418 s on one H100.", "HSE06 relaxation of the perfect supercell, and band edges in the primitive cell, in our DFT code (144 atoms): 19 s on one H200.", "DD-r²SCAN in our DFT code: both charges' relaxations, the points of both curves, and the searches for lower electronic states (144 atoms): 504 s on one H100.", "DD-r²SCAN relaxation of the perfect supercell, and band edges in the primitive cell, in our DFT code (144 atoms): 17 s on one H200.", "HISS in our DFT code: both charges' relaxations, the points of both curves, and the searches for lower electronic states (144 atoms): 583 s on one H100.", "HISS relaxation of the perfect supercell, and band edges in the primitive cell, in our DFT code (144 atoms): 49 s on one H200.", "r²SCAN in our DFT code: both charges' relaxations, the points of both curves, and the searches for lower electronic states (144 atoms): 1,899 s on 32 vCPUs (AMD EPYC 9755).", "r²SCAN relaxation of the perfect supercell, and band edges in the primitive cell, in our DFT code (144 atoms): 20 s on 32 vCPUs (AMD EPYC)."]}